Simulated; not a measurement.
{"material": "amorphous Dy₀.₆Al₀.₄O₁.₅ on 4H-SiC", "family": "amorphous insulators on GaN and silicon carbide", "design": {"channel": "4H-SiC", "host": "Dy", "guest": "Al", "share": 0.4, "nitrogen": 0}, "what": "one cell of amorphous Dy₀.₆Al₀.₄O₁.₅", "formula": "Al17Dy25O63", "method": "Quenched from the melt with the learned potential PET-MAD, which also gave the vibrations, and relaxed with its cell in r²SCAN (our DFT code). The gap with vibrations is from one snapshot, so its difference from the gap at rest is noisy. A gap is at Γ. It passes over one filled level for every 20 anions, and up to as many empty ones that are spread over fewer than ten atoms. The optical permittivity is from r²SCAN in VASP.", "check_against_measurements": {"summary": "Barriers for holes were compared with 18 photoemission values from three groups, mostly of simple oxides on GaN. A change of insulator within one group's values was 0.63 eV off, against 1.03 eV for predicting no change, but among the metal oxides alone it was hardly better than predicting no change. Barriers for electrons failed the same check (1.6 eV off, no better than no change), and oxynitrides, the interface's own dipole and the other properties are unchecked.", "properties": {"barrier for holes": {"bar": "missed, with an error in a change of 0.63 eV, where 0.5 was allowed and predicting no change gives 1.03", "least_change_taken_as_resolved": "0.65 eV"}}, "failed": {"barrier for electrons": "an error in a change of 1.63 eV, against a bar of 0.50 and 1.60 for predicting no change"}}, "known_limit": "Against 12 measured cases on GaN and SiC, ten of this method's conduction edges were within about 0.8 eV, as often high as low. MgO's was about 3 eV too low, and that of an oxide of Al and Ti 1.5 eV too high. So a change in the barrier for electrons between insulators was no better than predicting none. Where our DFT code holds a lanthanide's 4f shell in the core, it uses pslibrary's PAW files with an added f projector. That projector was set by agreement with VASP, so a repeat in VASP isn't wholly independent.", "caveats": ["The learned potential treated Dy as Y. DFT has Dy with its 4f shell in the core, so the edges leave out any 4f levels.", "By our own rule, a cell is partly crystallised if its cations' strongest Bragg peak is over half a perfect crystal's. Glassy ones have 0.15 to 0.4 of it, and some lie between.", "The hybrid's gaps of these glasses can miss those of real films by about 2 eV either way. Silica's is 9.9 eV against a measured 8.9 (Afanas'ev and Stesmans, 2000), and MgO's barriers on GaN are 2.3 eV for holes and 0.1 for electrons, against a measured 1.2 and 2.8 (Supardan and colleagues, 2019)."], "quench_ps": 13.8, "partly_crystallised": false, "density_g_cm3": 6.583, "optical_permittivity_zz": 3.437, "gap_ev": {"r2scan": 4.403, "hse06": 5.396, "dielectric_dependent_pbe0": 6.511, "dielectric_dependent_pbe0_with_vibrations": 6.325}, "cations": {"Al": {"anions_around": 4.176, "median_bond_angstrom": 1.772}, "Dy": {"anions_around": 6.56, "median_bond_angstrom": 2.301}}, "largest_force_left_ev_angstrom": 0.038, "structure_from_learned_potential": {"lattice_angstrom": [[11.202, 0.0, 0.0], [0.0, 11.202, 0.0], [0.0, 0.0, 11.202]], "sites_fractional": [["O", 0.0479, 0.2384, 0.1184], ["Dy", 0.1655, 0.6454, 0.4666], ["O", 0.2928, 0.9944, 0.2925], ["O", 0.4824, 0.4576, 0.96], ["O", 0.7497, 0.7156, 0.5339], ["O", 0.2545, 0.5976, 0.9626], ["Al", 0.3116, 0.0592, 0.7453], ["Al", 0.3894, 0.5565, 0.8921], ["Dy", 0.7561, 0.5122, 0.1092], ["Al", 0.9355, 0.1787, 0.6515], ["Al", 0.1781, 0.885, 0.3147], ["Al", 0.2755, 0.3849, 0.4265], ["Dy", 0.9562, 0.7466, 0.1669], ["O", 0.7882, 0.2275, 0.6725], ["O", 0.564, 0.3283, 0.6614], ["O", 0.7068, 0.9604, 0.5565], ["Al", 0.4631, 0.8329, 0.7603], ["O", 0.4842, 0.0895, 0.3948], ["O", 0.9404, 0.9248, 0.0751], ["Dy", 0.9478, 0.24, 0.9432], ["O", 0.6203, 0.3342, 0.0923], ["O", 0.4299, 0.3564, 0.381], ["Dy", 0.3898, 0.1514, 0.2327], ["Al", 0.4786, 0.4109, 0.1066], ["O", 0.0567, 0.2678, 0.6218], ["O", 0.1554, 0.8125, 0.8879], ["O", 0.883, 0.659, 0.0039], ["O", 0.8205, 0.9089, 0.8672], ["O", 0.5761, 0.0941, 0.1654], ["Dy", 0.195, 0.3797, 0.7018], ["Dy", 0.6723, 0.052, 0.363], ["Al", 0.761, 0.3285, 0.3417], ["O", 0.7592, 0.4721, 0.5647], ["Dy", 0.0178, 0.9441, 0.8501], ["O", 0.8483, 0.6366, 0.7517], ["O", 0.826, 0.9556, 0.3055], ["O", 0.0746, 0.5645, 0.1415], ["O", 0.1522, 0.8124, 0.1697], ["Al", 0.1586, 0.8695, 0.6353], ["O", 0.7977, 0.1157, 0.0327], ["Dy", 0.4987, 0.3016, 0.838], ["O", 0.2431, 0.7384, 0.6536], ["Dy", 0.7207, 0.0369, 0.7487], ["Dy", 0.1445, 0.1301, 0.4903], ["O", 0.101, 0.5928, 0.7747], ["Dy", 0.9256, 0.9001, 0.4606], ["O", 0.9564, 0.0751, 0.5365], ["Al", 0.8009, 0.9555, 0.0162], ["O", 0.7859, 0.6627, 0.2395], ["O", 0.4221, 0.8195, 0.0901], ["Al", 0.7057, 0.3301, 0.5946], ["O", 0.578, 0.8557, 0.3738], ["O", 0.8999, 0.4045, 0.3347], ["Dy", 0.7207, 0.7227, 0.8889], ["O", 0.3544, 0.3156, 0.1165], ["O", 0.9967, 0.5865, 0.5484], ["O", 0.2832, 0.7559, 0.349], ["O", 0.5985, 0.8761, 0.8216], ["O", 0.3537, 0.0779, 0.0527], ["O", 0.1197, 0.0619, 0.9652], ["Al", 0.521, 0.4846, 0.3465], ["O", 0.2829, 0.2723, 0.5528], ["O", 0.3664, 0.4633, 0.7671], ["O", 0.2136, 0.5039, 0.3262], ["O", 0.5934, 0.1306, 0.8679], ["O", 0.1794, 0.9061, 0.4868], ["Dy", 0.0276, 0.5329, 0.9536], ["Dy", 0.4634, 0.2187, 0.5327], ["Dy", 0.265, 0.638, 0.1792], ["Dy", 0.2269, 0.2206, 0.9915], ["O", 0.0099, 0.8187, 0.6616], ["O", 0.1656, 0.0081, 0.708], ["Al", 0.6335, 0.8212, 0.5199], ["Dy", 0.2496, 0.912, 0.0318], ["O", 0.9249, 0.1082, 0.7927], ["Al", 0.9868, 0.6594, 0.6844], ["O", 0.494, 0.8061, 0.6038], ["Al", 0.6855, 0.1944, 0.1178], ["O", 0.78, 0.2035, 0.2474], ["O", 0.383, 0.0484, 0.6057], ["O", 0.8788, 0.4071, 0.9972], ["Al", 0.2228, 0.6929, 0.817], ["Dy", 0.3955, 0.9157, 0.4463], ["O", 0.3941, 0.697, 0.8146], ["Dy", 0.4372, 0.5945, 0.6246], ["O", 0.374, 0.9441, 0.8348], ["O", 0.1062, 0.3478, 0.8873], ["O", 0.0603, 0.9967, 0.3282], ["O", 0.521, 0.59, 0.4566], ["O", 0.6327, 0.6318, 0.0341], ["O", 0.0016, 0.7375, 0.3653], ["Dy", 0.5843, 0.7501, 0.1824], ["O", 0.6701, 0.4493, 0.3032], ["O", 0.6766, 0.8781, 0.0635], ["O", 0.6089, 0.6156, 0.7358], ["Dy", 0.8486, 0.5863, 0.4105], ["Dy", 0.519, 0.9847, 0.9884], ["Al", 0.7343, 0.6014, 0.6485], ["O", 0.3236, 0.206, 0.8094], ["O", 0.2686, 0.4986, 0.5473], ["O", 0.4622, 0.5377, 0.2047], ["Dy", 0.9491, 0.0773, 0.2016], ["O", 0.6825, 0.2524, 0.457], ["O", 0.1861, 0.2675, 0.3487], ["Dy", 0.0703, 0.3889, 0.2428]]}, "structure_after_r2scan": {"lattice_angstrom": [[11.281, -0.066, 0.25], [-0.066, 10.847, -0.067], [0.25, -0.067, 11.404]], "sites_fractional": [["O", 0.0587, 0.2365, 0.1204], ["Dy", 0.1672, 0.6517, 0.4664], ["O", 0.2828, 0.0176, 0.3265], ["O", 0.4752, 0.4617, 0.9571], ["O", 0.7529, 0.7169, 0.5348], ["O", 0.2471, 0.5976, 0.9554], ["Al", 0.3117, 0.0577, 0.7457], ["Al", 0.383, 0.5562, 0.8871], ["Dy", 0.7642, 0.5117, 0.1138], ["Al", 0.9345, 0.1819, 0.6561], ["Al", 0.176, 0.8949, 0.3177], ["Al", 0.274, 0.3872, 0.4257], ["Dy", 0.956, 0.7515, 0.1695], ["O", 0.7849, 0.2242, 0.673], ["O", 0.5628, 0.3275, 0.6552], ["O", 0.7049, 0.9613, 0.5508], ["Al", 0.4659, 0.8346, 0.7592], ["O", 0.4878, 0.0878, 0.3916], ["O", 0.9381, 0.9288, 0.0692], ["Dy", 0.9603, 0.2349, 0.9491], ["O", 0.6231, 0.341, 0.0884], ["O", 0.428, 0.3535, 0.3761], ["Dy", 0.3911, 0.159, 0.2376], ["Al", 0.4837, 0.42, 0.1021], ["O", 0.0534, 0.2755, 0.6214], ["O", 0.1467, 0.8063, 0.8852], ["O", 0.8856, 0.6615, 0.006], ["O", 0.8179, 0.906, 0.8685], ["O", 0.5703, 0.0958, 0.1599], ["Dy", 0.1943, 0.3778, 0.7025], ["Dy", 0.6736, 0.0466, 0.364], ["Al", 0.7619, 0.3259, 0.3417], ["O", 0.7618, 0.4691, 0.5595], ["Dy", 0.014, 0.9424, 0.849], ["O", 0.8438, 0.6282, 0.751], ["O", 0.8296, 0.9458, 0.3047], ["O", 0.0789, 0.573, 0.1437], ["O", 0.1546, 0.8275, 0.1723], ["Al", 0.1512, 0.8696, 0.635], ["O", 0.7963, 0.1183, 0.0311], ["Dy", 0.5008, 0.3039, 0.8321], ["O", 0.2424, 0.7411, 0.6499], ["Dy", 0.7221, 0.0338, 0.7497], ["Dy", 0.1406, 0.1293, 0.4838], ["O", 0.1, 0.5832, 0.7693], ["Dy", 0.9209, 0.8975, 0.4618], ["O", 0.9566, 0.0698, 0.5468], ["Al", 0.7984, 0.9549, 0.0157], ["O", 0.791, 0.6622, 0.2436], ["O", 0.4149, 0.8077, 0.0915], ["Al", 0.7068, 0.3236, 0.5917], ["O", 0.5774, 0.8514, 0.3746], ["O", 0.9018, 0.4003, 0.3322], ["Dy", 0.7194, 0.717, 0.8904], ["O", 0.3573, 0.323, 0.1209], ["O", 0.9973, 0.589, 0.5472], ["O", 0.2861, 0.7664, 0.3427], ["O", 0.5977, 0.872, 0.8237], ["O", 0.3483, 0.0744, 0.0627], ["O", 0.125, 0.0629, 0.9571], ["Al", 0.523, 0.4847, 0.344], ["O", 0.2804, 0.2669, 0.5484], ["O", 0.3669, 0.4597, 0.7637], ["O", 0.2179, 0.5114, 0.3263], ["O", 0.5927, 0.1304, 0.8672], ["O", 0.1591, 0.8947, 0.4866], ["Dy", 0.0372, 0.5373, 0.9585], ["Dy", 0.4613, 0.2177, 0.5307], ["Dy", 0.2689, 0.6492, 0.1795], ["Dy", 0.2339, 0.2253, 0.9955], ["O", 0.0065, 0.8159, 0.6747], ["O", 0.1673, 0.0101, 0.7075], ["Al", 0.6321, 0.8165, 0.5162], ["Dy", 0.2451, 0.9085, 0.0182], ["O", 0.9238, 0.1126, 0.7954], ["Al", 0.9852, 0.651, 0.687], ["O", 0.4954, 0.8043, 0.6051], ["Al", 0.6845, 0.1972, 0.1171], ["O", 0.776, 0.1999, 0.2435], ["O", 0.3907, 0.043, 0.6096], ["O", 0.8922, 0.4048, 0.0083], ["Al", 0.22, 0.6906, 0.807], ["Dy", 0.3959, 0.9146, 0.4485], ["O", 0.3883, 0.698, 0.8077], ["Dy", 0.4385, 0.5918, 0.623], ["O", 0.3734, 0.9452, 0.8373], ["O", 0.1145, 0.3475, 0.89], ["O", 0.054, 0.0042, 0.3309], ["O", 0.5242, 0.5915, 0.4552], ["O", 0.6373, 0.6234, 0.0388], ["O", 0.0032, 0.7335, 0.3622], ["Dy", 0.5775, 0.7455, 0.1822], ["O", 0.6704, 0.4439, 0.3016], ["O", 0.6711, 0.8764, 0.0619], ["O", 0.6065, 0.6109, 0.7343], ["Dy", 0.8564, 0.5871, 0.41], ["Dy", 0.5172, 0.9855, 0.9909], ["Al", 0.7345, 0.5995, 0.6475], ["O", 0.3278, 0.2065, 0.8107], ["O", 0.2694, 0.5012, 0.5457], ["O", 0.4696, 0.5456, 0.2079], ["Dy", 0.9474, 0.0771, 0.2021], ["O", 0.6873, 0.2443, 0.4568], ["O", 0.1803, 0.2746, 0.352], ["Dy", 0.0756, 0.3931, 0.2426]]}, "run_times": ["r²SCAN and HSE06 on the channel's crystal in our DFT code (8 atoms): 8 s on 16 vCPUs (Intel Xeon).", "melt, quench and vibrations of the glass with PET-MAD, 6 runs (105 atoms): 849 to 992 s each on 4 vCPUs (Intel Xeon).", "r²SCAN relaxation of the glass in our DFT code, 6 runs (105 atoms): 105 to 225 s each on 16 vCPUs (AMD EPYC).", "levels of the glass in our DFT code, once with HSE06 and twice with dielectric-dependent PBE0, 6 runs (105 atoms): 198 to 584 s each on 16 vCPUs (AMD EPYC, Intel Xeon).", "melt and quench of the insulator on the channel with PET-MAD, 10 runs (280 atoms): 1,098 to 1,620 s each on 16 vCPUs (AMD EPYC).", "r²SCAN relaxation of the stack in our DFT code, 10 runs (376 atoms): 215 to 518 s each on 16 vCPUs (Intel Xeon)."]}